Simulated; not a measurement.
{"formula": "Ca2MgPN", "space_group": "P4/mmm", "property": "spin–orbit splittings at the band edges", "method": {"name": "r²SCAN with spin–orbit coupling", "program": "dft", "known_error": "In our tests on 11 semiconductors with no atom heavier than tellurium, r²SCAN's split-off energies were typically 5% under the measured ones (in Carrier and Wei, arXiv:cond-mat/0403409), while its gaps are usually too narrow, and its spin splittings have had only one test against measurement (Sakano et al., arXiv:1205.3005)."}, "notes": ["The bands, and so the gap, were made self-consistent with spin–orbit coupling, with no atom moved.", "The crystal has an inversion, which with time reversal keeps every level twofold, so no band's spins are split."], "caution": "The crystal's structure or ground state is in some doubt; see the notes after the results.", "values": {"r²SCAN_gap_without_the_coupling_eV": 0.06, "r²SCAN_gap_with_the_coupling_eV": 0.06, "valence_top_at": "Γ", "conduction_bottom_at": "Γ", "valence_spin_splitting_meV": 0, "valence_spin_splitting_coefficient_α_eV_Å": 0, "conduction_spin_splitting_meV": 0, "conduction_spin_splitting_coefficient_α_eV_Å": 0}, "structure": {"cell": {"a": 4.75, "c": 4.126}, "sites": [["Ca", "2e", 0, 0.5, 0.5], ["Mg", "1a", 0, 0, 0], ["P", "1c", 0.5, 0.5, 0], ["N", "1b", 0, 0, 0.5]], "relaxed_in": "r²SCAN", "starting_structure": "a calculated one from the Alexandria database"}, "ground_state": {"method": "r²SCAN", "program": "dft", "energy_above_hull_meV_per_atom": 62, "magnetic_order": "none"}, "notes_on_the_results": {"notes": ["Without the coupling, the valence edge at Γ has three levels within 297 meV. With it, the second pair of levels there lies 284 meV lower than the first, and the third 314 meV lower. The closest fit to one threefold level has a split-off energy of 43 meV. That doesn't count as a value, since unrelated levels can fit so small an energy by chance.", "Without the coupling, the conduction edge isn't a threefold level that lies clear of the other bands, so it gets no split-off energy.", "The remaining notes are on the crystal's structure and ground state.", "In r²SCAN, a gap as narrow as this crystal's is often half the real one, or less."]}, "run_times": {"this_property": ["r²SCAN+SOC single point with band energies (5 atoms, 288 k-points, with a search for the band edges over many further k-points): 10 s on 16 vCPUs (AMD EPYC)."]}}